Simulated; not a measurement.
{"formula": "CaSnO3", "space_group": "R-3", "property": "point defect", "of": {"defect": "F on O's site"}, "method": {"name": "HSE06 supercell at one k-point, with the atoms held where r²SCAN left them after a search in PBEsol, and corrected for its size", "program": "VASP 6.6.1, with our DFT code for the band gap and the permittivities, and pydefect 0.10.1 for the correction", "known_error": "Twenty donors' levels were 0.13 eV from measured ones on average, but the eight deeper than 0.1 eV were 0.3 off and the worst 1.2."}, "notes": ["Charges from +1 to −1 were calculated, in a supercell of 60 atoms whose images lie 9.8 Å apart. There, at one mean-value k-point, away from Γ, VASP relaxed nine defect structures with PBEsol, and then, with r²SCAN, the best at each charge that the defect held. A relaxation stops, often at its first step in the second functional, once it is predicted to gain under 4 meV more in the first or 8 meV in the second, and that gain is counted. One that runs out of steps may have up to 50 meV left. The size correction (after Kumagai and Oba) uses a static permittivity of 10.1.", "VASP then ran HSE06 on three of the defect's structures and on the perfect cell, with the atoms held. Those are the states that were stable in r²SCAN or might become so, and the hybrid hasn't tested any other charge. The valence-band top is the perfect cell's highest level, moved by r²SCAN's step from its k-point to the true top, and the gap of 4.8 eV is HSE06's by our DFT code. These values leave out spin–orbit coupling, which hardly changes the ground state's gap.", "Only the nearest neighbours are listed, so longer bonds may be left out.", "The remaining notes are on the crystal's structure and ground state.", "A real form can lie above another if it is made at high pressure or temperature. DFT can also misrank two forms, as r²SCAN puts rutile above anatase, and hcp Co above bcc.", "The gap in r²SCAN is typically 20 to 30% too narrow, by our tests."], "caution": "Some of these results are doubtful; see the notes after them.", "structure": {"cell": {"a": 5.502, "c": 15.3}, "sites": [["Ca", "6c", 0, 0, 0.1376], ["Sn", "6c", 0, 0, 0.3456], ["O", "18f", 0.0195, 0.3885, 0.924]], "relaxed_in": "r²SCAN", "starting_structure": "a measured one from the Crystallography Open Database"}, "values": {"host_band_gap_eV": 4.79, "stable_charges": null, "transition_levels": [{"charges": "+1/-1", "above_valence_band_eV": null, "below_conduction_band_eV": null}]}, "ground_state": {"method": "r²SCAN", "program": "our DFT code", "energy_above_hull_meV_per_atom": 13, "magnetic_order": "none"}, "notes_on_the_results": {"notes": ["As the Fermi level rises through the gap, the defect's charge seems to go from +1 to −1. (+1/−1) isn't settled: at a charge of 0, the study in r²SCAN, with self-interaction taken out, traps its electron, and the hybrid binds it less than that study does, and by under 0.6 eV if at all, on a structure from that study. Whatever that state's energy, the charges +1 and −1 cross 4.49 eV above the valence-band top and 0.30 eV below the conduction-band bottom, so the donor level is at least that deep. The charge of −1 may not be stable at all, since the state at a charge of 0 may lie lower.", "Counting from the valence-band top, the study from r²SCAN's energies, in the same gap, has (+1/0) at 4.05 eV. That study's energy at a charge of 0 isn't plain r²SCAN's, whose self-interaction tends to spread a carrier. The trapped electron's energy is taken from its orbital, as calculated in the same structure without that carrier. Not all of that study's levels are settled.", "At a charge of +1, it has 2 Sn at 2.21 to 2.33 Å, 2 Ca at 2.33 to 2.52 Å and 1 O at 2.66 Å, where O had 2 Sn at 2.06 to 2.12 Å, 2 Ca at 2.29 to 2.46 Å and 1 O at 2.69 Å. At a charge of −1, it has 1 Sn at 2.17 Å, 2 Ca at 2.18 to 2.25 Å and 1 O at 2.48 Å, where O had 2 Sn at 2.06 to 2.12 Å and 2 Ca at 2.29 to 2.46 Å (of which 1 Sn is now 2.70 Å away), and lies 0.7 Å off the site.", "With self-interaction taken out, the study in r²SCAN traps an electron 0.75 eV from the conduction-band bottom, at a charge of 0. Methods can differ by half an eV or more on such a carrier, even on one structure.", "These further numbers aren't settled. A state at a charge of 0 isn't counted, since a carrier is bound less than in r²SCAN with its self-interaction taken out. If it is counted, then by HSE06's own states, at +1, 0 and −1, the metastable (+1/0) lies 0.09 eV below the conduction-band bottom.", "No starting structure put a second electron into the first one's distortion, so a state with two may lie lower than any here, which would deepen its level or add one.", "HSE06 often makes so wide a gap too narrow, by a few tenths of an eV or, in the widest, by over 2 eV, so levels may lie further from one edge or both than is given, and one just inside the true gap may be missed.", "The remaining notes are on the crystal's structure and ground state.", "The crystal lies 13 meV per atom above another structure of this formula, a measured one (COD 9015404) in space group Pnma."]}, "run_times": {"this_property": ["Our DFT code, HSE06 single point with band energies (10 atoms, 50 k-points, bands at 2 k-points): 24 s on 16 vCPUs (AMD EPYC).", "Our DFT code, r²SCAN single point with band energies (10 atoms, 196 k-points, bands at 4 k-points): 8 s on 4 vCPUs (AMD EPYC).", "Our DFT code, r²SCAN DFPT Γ-point phonons, permittivity and Born charges with their ground state (10 atoms, 4×4×4 k-mesh, further k-points of its own for the field's response): 13 s on 16 vCPUs (AMD EPYC).", "pydefect, finite-size charge corrections, 18 runs: 1 to 3 s each on 4 vCPUs (AMD EPYC), summing to 37 s.", "Its runs, timed or not, include those on the perfect crystal, and the semilocal search for the defect's structures."]}}